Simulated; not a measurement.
{"formula": "MgFe2SbO6", "space_group": "P1", "property": "Bader charges", "method": {"name": "r²SCAN+U (U = 2.5 eV on Fe), with Bader's analysis of the density", "program": "our DFT code", "known_error": "In our tests on over 100 crystals, our DFT code's and VASP's mean charges of an element differed by 0.01 e in the median, and by about 0.3 e at most, in perchlorates, where our DFT code's match a calculation with all the electrons."}, "notes": ["Sites are numbered by element in the order of the structure's list, and are given only where an element's atoms differ by 0.05 e or more.", "A Bader charge is not an oxidation state: in a salt it's usually smaller, and in an alloy it also counts how the atoms share the space.", "Our own script averages the atoms' charges, and gives any maximum of the density on a bond between two like atoms of a non-metal or metalloid to those atoms.", "The values leave out spin–orbit coupling.", "The remaining notes are on the crystal's structure and ground state.", "In our tests on oxides, the gap in r²SCAN with a U missed measured ones by 0.5 eV on average, and was about as often too wide as too narrow.", "r²SCAN+U can choose the wrong magnetic order, or give one to a crystal that really has none.", "With a U, an order of the d orbitals can distort a crystal far more than it really does."], "caution": "The crystal's structure or ground state is in some doubt; see the notes after the results.", "structure": {"cell": {"a": 5.172, "b": 5.215, "c": 5.487, "alpha": 61.87, "beta": 62.41, "gamma": 60.36}, "sites": [["Mg", "1a", 0, 0, 0], ["Fe", "1a", 0.2135, 0.2055, 0.3613], ["Fe", "1a", 0.7096, 0.7097, 0.8688], ["Sb", "1a", 0.5047, 0.5047, 0.4846], ["O", "1a", 0.1153, 0.7743, 0.6918], ["O", "1a", 0.3134, 0.6106, 0.1888], ["O", "1a", 0.4134, 0.1139, 0.6874], ["O", "1a", 0.6157, 0.8828, 0.1936], ["O", "1a", 0.7769, 0.415, 0.696], ["O", "1a", 0.8898, 0.305, 0.1978]], "relaxed_in": "r²SCAN+U (U = 2.5 eV on Fe)", "starting_structure": "a calculated one from the Alexandria database"}, "values": {"mean_charges_e": {"Mg": 1.77, "Fe": 1.69, "Sb": 3.03, "O": -1.36}, "charges_of_unlike_sites_e": {"Fe1": 1.47, "Fe2": 1.9}, "mean_basin_volumes_Å3": {"Mg": 4.7, "Fe": 8.8, "Sb": 9.1, "O": 12.8}}, "ground_state": {"method": "r²SCAN+U", "program": "our DFT code", "energy_above_hull_meV_per_atom": 43, "magnetic_order": "ferrimagnetic"}, "notes_on_the_results": {"notes": ["The remaining notes are on the crystal's structure and ground state.", "The crystal's structure is within 0.1 Å of space group R3.", "The crystal's relaxation began in space group R3 with 10 atoms in the primitive cell, and didn't keep that symmetry."]}, "run_times": {"this_property": ["Our DFT code, r²SCAN+U single point with Bader charges (10 atoms, 7×7×7 k-mesh, spin-polarised): 39 s on 16 vCPUs (AMD EPYC)."]}}